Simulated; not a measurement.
{"material": "amorphous SiO₂/largely crystalline HfO₂ with an oxide layer of 50% Ca and 50% La, at 3.6×10¹⁴ cations/cm²", "family": "thinner and thicker dipole layers between amorphous silica and largely crystalline hafnia", "design": {"dopant": "Ca", "codopant": "La", "share": 50, "cations": 4}, "added_cations_1e14_per_cm2": {"Ca": 1.81, "La": 1.81}, "method": "Learned potentials made this structure. NEP89 quenched the two films, and PET-MAD relaxed them, and then, with every mass set to 25 u, melted the middle of the stack at 5000 K, held it at 3200 K for 4.5 ps, cooled it to 1400 K in 9 ps and then to 100 K, and relaxed it. r²SCAN at 500 eV (PAW, Γ point, dipole correction) then relaxed it for up to 12 steps, towards 0.12 eV/Å. Atoms tagged 0 stayed where the potentials put them, and those tagged 2 moved as one body. The undoped stacks' and crystalline oxides' values were calculated beforehand in the DFT code, with the same PAW files. A threshold shift is the vacuum step of a blank, which is the same stack with a layer of HfO₂, less this stack's. The blank's layer has as many cations as this one. What HSE06 adds to the blank is taken from a blank with eight. No cell was tested for whether bonds still join the silica to the hafnia.", "check_against_measurements": "At this dose the method failed its check. With La, Al and Y, mean shifts from the blank were 0.165 V off, where predicting no shift gives 0.166, though the three came out in the measured order. From the stack with no layer, which wasn't the check's zero, they were 0.05 V off. The measured values were interpolated or scaled from other doses, and the other elements and quantities are unchecked at this one. No measured shift was compared for Ca. Measured with La alone, in other stacks: −55 mV for each 10¹⁴/cm² (Suarez-Segovia et al., IEEE Electron Device Letters), and −0.35 V from a cap of unknown dose (Sato et al., VLSI Symposium 2008).", "limits": "There is no silicon channel, gate metal or fixed charge, and the layer was put at the interface by hand. The potentials have no explicit long-range electrostatics. PET-MAD's energies favour large dipoles more than r²SCAN's do, so it probably exaggerates differences between layers. The slab's free faces can set its gap. The melt's height is fixed by an assumed volume for each oxide, which the added thickness mostly repeats.", "note": "This is one small glass. Its step scatters from glass to glass by 0.6 to 1.2 V, depending on the layer, so only the mean of many is a prediction. A state's shares are as the DFT code divides it among the atoms, and another division would give other shares.", "zero_of_the_shifts": "The blank only adds HfO₂ to HfO₂, which should shift nothing, yet its vacuum step lies 0.21 ± 0.05 V from that of the stack with no layer, for an unknown cause. So the zero of these shifts is unsure by about that much, and those from the blank were mostly more negative than the measured ones.", "threshold_shift_of_all_cells_V": {"mean": -0.35, "standard_error": 0.078, "cells": 127, "mean_from_the_stack_with_no_layer": -0.136}, "r2SCAN": {"vacuum_step_hafnia_less_silica_eV": -1.18, "slab_gap_eV": 3.712, "highest_filled_state_shares": {"O": 0.95, "Si": 0.02, "Hf": 0.01, "Ca": 0.01, "La": 0.01}, "lowest_empty_state_shares": {"O": 0.38, "Si": 0.0, "Hf": 0.61, "Ca": 0.0, "La": 0.0}, "threshold_shift_V": -0.491, "largest_force_left_eV_per_angstrom": 0.099, "dopants": {"Ca": {"effective_coordination_number": 3.72, "oxygen_bond_angstrom": 2.27, "share_of_its_oxygens_on_Si": 0.6, "share_of_its_oxygens_on_Hf": 0.6}, "La": {"effective_coordination_number": 5.2, "oxygen_bond_angstrom": 2.458, "share_of_its_oxygens_on_Si": 0.82, "share_of_its_oxygens_on_Hf": 0.45}}, "Si_O_Si_bridges": 38, "oxygens_on_one_Si": 19, "O_O_bonds": 0}, "structure_from_the_learned_potentials": {"cell_angstrom": [10.5, 10.5, 28.0], "elements": "O Si O O O O O O O O O O O Si Si Si O O Si Si O O O O Si Si O Si Si O Si O Si O O O O Si O Si Si O O O Si O O O O O Si O O O O O O O Si O Si O Si O O Si Si Si Si O O O Hf O O Hf Hf O O O O O O O O O O O O Hf O O O Hf O Hf O O O O O O Hf O Hf O O Hf Hf Hf O O Hf O O O Hf Hf O O O O Hf O Hf Hf O Hf O Hf O Hf O O Hf Hf O O O Hf O O O Hf O O Ca O O O Ca La La", "tags": "011001110001000011001101111100011001001110000010100101100001111000110011111211222221112122211112112122211122112122221122112121221122211222111212111111111", "positions_angstrom": [[9.02, 7.674, 6.151], [9.336, 7.891, 11.931], [3.512, 7.44, 10.728], [6.569, 7.898, 8.761], [5.704, 0.952, 7.803], [4.355, 3.554, 14.024], [5.332, 0.687, 11.922], [2.624, 1.418, 10.104], [7.184, 9.766, 6.213], [5.627, 4.313, 5.585], [6.888, 3.154, 7.47], [1.814, 9.303, 10.061], [9.786, 10.264, 6.111], [10.114, 6.482, 6.489], [3.222, 9.884, 6.431], [6.782, 3.162, 5.842], [9.566, 6.247, 12.14], [0.856, 6.061, 17.615], [4.653, 4.762, 6.851], [9.652, 3.538, 6.126], [5.693, 6.007, 10.462], [0.325, 3.422, 18.944], [3.261, 10.345, 7.983], [5.761, 2.364, 9.862], [4.913, 5.13, 13.966], [2.143, 7.54, 9.944], [0.336, 8.519, 11.937], [10.166, 2.2, 18.106], [9.175, 4.836, 8.748], [6.327, 1.685, 5.351], [5.993, 0.391, 6.279], [7.036, 10.315, 10.057], [4.782, 6.834, 11.552], [0.166, 2.249, 5.984], [3.303, 5.57, 6.426], [1.118, 4.264, 12.047], [5.41, 5.811, 7.817], [2.508, 6.942, 6.843], [4.258, 5.675, 12.579], [4.921, 2.277, 14.952], [7.663, 8.953, 9.448], [2.224, 7.022, 8.436], [3.272, 8.268, 6.351], [9.987, 6.098, 8.081], [8.67, 9.215, 6.642], [1.891, 0.118, 5.81], [8.52, 8.109, 10.549], [4.352, 3.371, 7.687], [8.457, 0.389, 14.944], [10.084, 5.055, 5.679], [0.534, 0.724, 6.513], [9.783, 4.521, 10.219], [1.067, 7.062, 6.132], [2.17, 3.436, 16.677], [7.658, 1.968, 11.517], [8.748, 9.251, 8.263], [8.274, 3.358, 5.27], [9.363, 3.619, 7.709], [5.638, 2.512, 8.276], [5.569, 8.004, 12.24], [6.421, 1.171, 10.86], [1.486, 1.677, 14.45], [0.24, 5.348, 11.297], [4.597, 10.316, 5.711], [0.81, 0.624, 8.143], [6.348, 6.304, 9.017], [1.227, 9.821, 11.665], [1.498, 2.134, 15.999], [2.168, 0.381, 9.033], [7.698, 5.417, 9.012], [0.464, 0.711, 11.558], [1.064, 6.53, 10.554], [0.198, 7.847, 17.128], [8.598, 1.893, 17.957], [6.514, 3.618, 18.85], [1.931, 0.797, 22.298], [2.045, 10.067, 18.553], [6.942, 8.058, 15.022], [3.68, 7.196, 22.729], [3.68, 10.003, 22.67], [7.179, 10.005, 22.678], [7.182, 1.946, 22.728], [3.681, 4.753, 22.675], [7.202, 8.865, 19.136], [6.561, 0.677, 18.271], [3.576, 5.959, 17.964], [8.921, 4.8, 20.722], [5.132, 8.958, 16.78], [8.93, 7.521, 20.914], [8.93, 0.799, 22.3], [5.429, 10.048, 20.716], [0.382, 8.955, 15.148], [4.503, 5.98, 15.272], [3.913, 7.5, 16.459], [0.419, 8.714, 18.979], [1.931, 6.048, 22.302], [6.476, 2.05, 14.637], [9.14, 6.995, 15.998], [8.92, 10.048, 20.716], [9.105, 9.322, 17.154], [7.179, 4.756, 22.683], [5.43, 4.8, 20.721], [5.432, 0.798, 22.302], [1.966, 0.693, 16.682], [5.368, 9.57, 18.609], [6.241, 6.385, 17.451], [3.68, 1.944, 22.728], [0.182, 3.384, 21.202], [8.288, 2.463, 15.501], [1.984, 4.64, 18.286], [1.928, 4.795, 20.72], [2.155, 8.637, 16.949], [3.683, 8.633, 21.199], [1.932, 2.269, 20.91], [5.431, 7.521, 20.916], [1.928, 10.044, 20.715], [5.331, 5.219, 18.721], [7.314, 6.118, 15.772], [0.178, 10.003, 22.668], [0.182, 7.196, 22.728], [3.871, 0.657, 18.644], [7.892, 4.275, 16.169], [0.181, 8.633, 21.198], [3.597, 8.679, 19.122], [7.181, 3.389, 21.205], [8.719, 8.95, 15.097], [7.182, 7.197, 22.73], [3.682, 3.384, 21.202], [0.205, 0.787, 18.72], [8.542, 10.411, 18.643], [0.182, 1.944, 22.727], [8.929, 6.05, 22.305], [5.433, 2.271, 20.916], [4.041, 0.947, 14.635], [5.19, 2.165, 18.327], [5.432, 6.049, 22.306], [8.931, 2.272, 20.914], [0.18, 4.754, 22.673], [6.545, 5.219, 13.933], [2.128, 9.95, 14.926], [3.816, 3.622, 19.062], [1.931, 7.518, 20.912], [10.425, 2.36, 16.47], [7.18, 8.638, 21.202], [2.338, 10.028, 12.812], [4.869, 2.722, 16.517], [9.118, 0.938, 12.789], [9.072, 2.946, 13.829], [8.627, 8.798, 13.046], [3.502, 8.54, 14.743], [7.88, 4.059, 12.369], [5.508, 9.66, 13.726], [2.378, 2.281, 12.283]]}, "structure_after_r2SCAN": {"cell_angstrom": [10.5, 10.5, 28.0], "elements": "O Si O O O O O O O O O O O Si Si Si O O Si Si O O O O Si Si O Si Si O Si O Si O O O O Si O Si Si O O O Si O O O O O Si O O O O O O O Si O Si O Si O O Si Si Si Si O O O Hf O O Hf Hf O O O O O O O O O O O O Hf O O O Hf O Hf O O O O O O Hf O Hf O O Hf Hf Hf O O Hf O O O Hf Hf O O O O Hf O Hf Hf O Hf O Hf O Hf O O Hf Hf O O O Hf O O O Hf O O Ca O O O Ca La La", "tags": "011001110001000011001101111100011001001110000010100101100001111000110011111211222221112122211112112122211122112122221122112121221122211222111212111111111", "positions_angstrom": [[9.02, 7.674, 6.151], [9.277, 7.872, 11.9], [3.519, 7.509, 10.665], [6.569, 7.898, 8.761], [5.704, 0.952, 7.803], [4.167, 3.581, 13.959], [5.288, 0.681, 11.884], [2.63, 1.403, 10.113], [7.184, 9.766, 6.213], [5.627, 4.313, 5.585], [6.888, 3.154, 7.47], [1.766, 9.307, 10.022], [9.786, 10.264, 6.111], [10.114, 6.482, 6.489], [3.222, 9.884, 6.431], [6.782, 3.162, 5.842], [9.544, 6.238, 12.126], [0.574, 6.035, 17.504], [4.653, 4.762, 6.851], [9.652, 3.538, 6.126], [5.684, 6.006, 10.462], [-0.022, 3.402, 18.826], [3.261, 10.345, 7.983], [5.762, 2.364, 9.858], [4.77, 5.133, 13.859], [2.123, 7.545, 9.932], [0.261, 8.529, 11.886], [9.819, 2.167, 18.016], [9.175, 4.836, 8.748], [6.327, 1.685, 5.351], [5.993, 0.391, 6.279], [7.024, 10.309, 10.045], [4.737, 6.847, 11.513], [0.166, 2.249, 5.984], [3.303, 5.57, 6.426], [1.064, 4.239, 12.087], [5.41, 5.811, 7.817], [2.508, 6.942, 6.843], [4.099, 5.701, 12.495], [4.621, 2.299, 14.938], [7.652, 8.952, 9.436], [2.224, 7.022, 8.436], [3.272, 8.268, 6.351], [9.987, 6.098, 8.081], [8.67, 9.215, 6.642], [1.891, 0.118, 5.81], [8.495, 8.061, 10.504], [4.352, 3.371, 7.687], [8.227, 0.397, 14.858], [10.084, 5.055, 5.679], [0.534, 0.724, 6.513], [9.791, 4.522, 10.212], [1.067, 7.062, 6.132], [1.817, 3.403, 16.522], [7.635, 1.962, 11.512], [8.748, 9.251, 8.263], [8.274, 3.358, 5.27], [9.363, 3.619, 7.709], [5.638, 2.512, 8.276], [5.515, 7.994, 12.244], [6.412, 1.16, 10.851], [1.066, 1.597, 14.332], [0.232, 5.341, 11.313], [4.597, 10.316, 5.711], [0.81, 0.624, 8.143], [6.348, 6.304, 9.017], [1.12, 9.839, 11.578], [1.129, 2.092, 15.874], [2.168, 0.381, 9.033], [7.698, 5.417, 9.012], [0.353, 0.716, 11.435], [1.094, 6.506, 10.58], [-0.119, 7.806, 17.035], [8.249, 1.864, 17.851], [6.187, 3.546, 18.818], [1.552, 0.786, 22.19], [1.692, 10.044, 18.454], [6.666, 8.088, 14.948], [3.301, 7.185, 22.622], [3.301, 9.992, 22.562], [6.8, 9.994, 22.57], [6.803, 1.935, 22.62], [3.302, 4.742, 22.568], [6.844, 8.844, 19.034], [6.202, 0.634, 18.132], [3.28, 5.879, 17.791], [8.542, 4.789, 20.614], [4.79, 8.902, 16.679], [8.55, 7.51, 20.806], [8.551, 0.788, 22.192], [5.05, 10.037, 20.609], [0.095, 8.927, 15.043], [4.439, 5.992, 15.195], [3.584, 7.459, 16.333], [0.066, 8.679, 18.878], [1.552, 6.037, 22.194], [6.153, 1.925, 14.683], [8.834, 6.962, 15.912], [8.541, 10.038, 20.608], [8.794, 9.301, 17.062], [6.8, 4.744, 22.576], [5.051, 4.788, 20.613], [5.053, 0.787, 22.194], [1.626, 0.672, 16.58], [5.016, 9.525, 18.503], [6.006, 6.388, 17.464], [3.301, 1.933, 22.62], [-0.198, 3.373, 21.094], [7.957, 2.464, 15.48], [1.667, 4.586, 18.158], [1.549, 4.784, 20.612], [1.831, 8.612, 16.851], [3.304, 8.622, 21.091], [1.552, 2.258, 20.803], [5.052, 7.51, 20.809], [1.549, 10.033, 20.607], [5.03, 5.166, 18.595], [6.998, 6.125, 15.714], [-0.201, 9.992, 22.56], [-0.198, 7.185, 22.62], [3.511, 0.616, 18.548], [7.453, 4.255, 16.144], [-0.198, 8.622, 21.09], [3.238, 8.648, 19.022], [6.802, 3.378, 21.097], [8.442, 8.957, 15.005], [6.803, 7.186, 22.623], [3.302, 3.374, 21.094], [-0.144, 0.764, 18.638], [8.19, 10.375, 18.533], [-0.197, 1.933, 22.619], [8.55, 6.039, 22.197], [5.054, 2.26, 20.808], [3.669, 1.046, 14.54], [4.842, 2.115, 18.282], [5.053, 6.038, 22.198], [8.552, 2.262, 20.806], [-0.2, 4.743, 22.565], [6.392, 5.203, 13.788], [1.814, 9.911, 14.851], [3.448, 3.576, 18.966], [1.552, 7.507, 20.805], [10.077, 2.322, 16.383], [6.801, 8.627, 21.094], [2.207, 10.064, 12.747], [4.52, 2.762, 16.492], [9.121, 1.031, 12.836], [8.786, 3.014, 13.857], [8.516, 8.747, 12.991], [3.187, 8.494, 14.641], [7.788, 4.111, 12.258], [5.236, 9.688, 13.684], [2.321, 2.231, 12.29]]}, "run_times": ["melt and quench of 2 cells with the learned potential PET-MAD, 64 runs (153 atoms): 2,078 to 5,791 s each on 4 vCPUs (AMD EPYC, Intel Xeon).", "r²SCAN relaxation, 127 runs (153 atoms): 92 to 796 s each on 16 vCPUs (AMD EPYC, Intel Xeon).", "HSE06 single point, 4 runs (153 atoms): 467 to 1,190 s each on 16 vCPUs (AMD EPYC, Intel Xeon)."]}